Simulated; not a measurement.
{"formula": "La5Sc", "space_group": "Cmmm", "property": "orbital make-up of the electronic states", "method": {"name": "r²SCAN, with Löwdin's projections of the states", "program": "our DFT code", "known_error": "In our tests on 61 crystals, our DFT code and VASP agreed within 0.05 eV on a centre and 1 point on a share nine times in ten, but another choice of orbitals often changes a share by 10 to 60% of itself, and typically moves a centre by 0.1 eV, or by 0.3 for an early metal's d and 0.7 for a metal's p."}, "notes": ["Our DFT code projects the states on free atoms' orbitals, made orthogonal by Löwdin's method, and our own script averages over energy, so counts and shares are approximate.", "A shell's centre is the mean energy of the middle 80% of its filled states, over all its element's atoms, and its marks are the means around their 10% and 90% points. Its count includes its share of the bonds, so a formally empty shell has one too.", "Energies are from the Fermi level, and states are counted down to −12 eV, or −17 for La 5d and Sc 3d. A shell may have gaps between its marks, so its centre is a mean and needn't be a level. Weight in a distant band can pull a mark far out, and the centre too.", "Densities of states are of both spins, and are converged to about 5%, except beside narrow peaks and in dips. Those at the Fermi level are averaged over about 0.1 eV, so beside a steep edge they take in its tail.", "The rest of the states lies in shells that aren't named, such as most elements' outer s, or in no orbital, as between the atoms. Most metals' empty p shells aren't projected on, so their neighbours' counts and shares take in part of that weight.", "The d shells of La and Sc are wide enough to take in part of the neighbours' states, so their weight in the filled states and at the Fermi level can be too high.", "The f shell of La is empty in the free atom, so its count is mixed in from other states, and its weight in the filled states and at the Fermi level depends much on the projection.", "The remaining notes are on the crystal's structure and ground state.", "r²SCAN can give a metal moments that are too large, or that the real one lacks, and can choose the wrong order."], "caution": "The crystal's structure or ground state is in some doubt; see the notes after the results.", "values": {"filled_shells": {"La 5d": {"electrons_per_atom": 2.4, "centre_eV": -0.97, "lower_mark_eV": -1.8, "upper_mark_eV": -0.2}, "La 4f": {"electrons_per_atom": 0.1, "centre_eV": -0.61, "lower_mark_eV": -1.3, "upper_mark_eV": -0.1}, "Sc 3d": {"electrons_per_atom": 1.5, "centre_eV": -0.74, "lower_mark_eV": -1.4, "upper_mark_eV": -0.2}}, "states_at_the_fermi_level_per_eV_per_atom": 1.16, "mean_states_per_eV_per_atom_in_ranges_from_the_fermi_level": {"−1.5 to 0 eV": 1.52, "−0.3 to 0 eV": 1.18, "0 to 0.3 eV": 1.41, "0 to 1.5 eV": 1.77}, "shares_at_the_fermi_level_percent": {"La 5d": 66, "Sc 3d": 16, "La 4f": 8, "the rest": 10}, "states_at_the_fermi_level_per_eV_per_atom_of_its_element": {"La 5d": 0.92, "La 4f": 0.12, "Sc 3d": 1.09}}, "structure": {"cell": {"a": 5.228, "b": 15.642, "c": 5.222}, "sites": [["La", "2a", 0, 0, 0], ["La", "4i", 0, 0.3347, 0], ["La", "4j", 0, 0.1657, 0.5], ["Sc", "2c", 0.5, 0, 0.5]], "relaxed_in": "r²SCAN", "starting_structure": "a calculated one from the Alexandria database"}, "ground_state": {"method": "r²SCAN", "program": "our DFT code", "energy_above_hull_meV_per_atom": 35, "magnetic_order": "ferromagnetic", "kind_of_order_is_decided_in_this_method": false}, "notes_on_the_results": {"notes": ["Within 1.5 eV of the Fermi level the density of states, per eV and atom and averaged over about 0.1 eV, is highest (2.44) at the upper end of that range. Within 1.5 eV of the Fermi level it is lowest (1.15) at −0.05 eV.", "The remaining notes are on the crystal's structure and ground state.", "The magnetic order is undecided, since the lowest states are too close to rank with confidence."]}, "run_times": {"this_property": ["Our DFT code, r²SCAN single point with density of states (6 atoms, 7×7×7 k-mesh, 13×13×13 k-mesh for the density of states, spin-polarised): 68 s on 16 vCPUs (AMD EPYC)."]}}